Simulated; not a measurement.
{"material": "amorphous Hf₅₇Si₄₃ oxynitride with 12% N", "nominal_atomic_percent": {"Hf": 19.75, "N": 7.84, "O": 57.52, "Si": 14.9}, "how_its_cells_were_made": "The learned potential PET-MAD-S 1.6 cooled 6 melts of about 101 atoms (starting temperature 4200 to 4500 K) at 92 to 99 K/ps, with its pressure corrected to DFT's, to 45% of their starting temperature, and then to 300 K in a few ps. VASP, in r²SCAN+rVV10 without spin, then relaxed each glass's atoms and volume at 0 K. Springs kept the hot anions from pairing. So fast a quench leaves more disorder than a real glass has, and the composition may really crystallise or unmix.", "cells": 6, "density": {"method": "The volume that VASP's r²SCAN+rVV10 gave after the learned potential's quench.", "known_error": "It was 4% from the measured density (root mean square) in 45 oxide glasses and dense films.", "g_per_cm3": 6.57}, "thermal_conductivity": {"method": "Calculated by the harmonic theory of Allen and Feldman, in r²SCAN+rVV10 without spin, by our plane-wave PAW DFT code. That relaxed each cell's atoms again at its volume, to 0.003 eV/Å, and found its force constants by perturbation theory, at 500 eV and Γ. They were interpolated to 4×4×4 wavevectors, with the long-ranged forces of the Born charges. A mode's diffusivity sums its couplings to the others by the heat flux, and we gave that sum's delta function a Gaussian's standard deviation of 1.3 meV, which is four spacings of the lower half of the modes. The modes have Bose–Einstein statistics, and the structure is frozen at every temperature. Anharmonicity, the long free paths of sound waves, any electrons' heat and a film's interfaces are left out.", "known_error": "It usually reads low, and it failed its check on films. For about 55 bulk oxide glasses at room temperature, it gave a median 0.8 of the measured value, and 0.65 to 1.1 for eight in ten. About a quarter of those were measured as diffusivities, which we multiplied by our own heat capacities. For 19 oxide and nitride films the median was 0.8 too, but that range was 0.5 to 1.6, and it predicted the changes between one laboratory's films no better than assuming none. In–Zn and In–Ga–Zn oxides read 0.45 to 0.75, and no oxide of Hf or Zr could be checked. Other temperatures are nearly unchecked, and the cold values can be much lower still, as Si₃N₄'s was at 100 K.", "numerical_tests": "In tests on three to fourteen oxide cells each, other k-points, a higher cutoff or HSE06 moved the value at 300 K by under 2%. Twice the atoms moved Al₂O₃'s by 2%, and SiO₂'s by −1 ± 8%. VASP's force constants, with our own sum, agreed within 3% in two cells.", "cautions": ["Some of these results are doubtful; see the notes after them."], "at_300_k_w_per_m_k": 0.667, "its_standard_error_over_the_cells": 0.01, "by_cell_at_300_k_w_per_m_k": {"1": 0.624, "2": 0.667, "3": 0.656, "4": 0.679, "5": 0.687, "6": 0.691}, "thermal_diffusivity_at_300_k_mm2_per_s": 0.298, "by_temperature_w_per_m_k": {"100 K": 0.327, "150 K": 0.45, "200 K": 0.544, "250 K": 0.614, "300 K": 0.667, "400 K": 0.739, "500 K": 0.782, "600 K": 0.809}, "notes_on_the_results": {"cautions": ["In cell 6, some interpolated modes away from Γ are imaginary, and are left out."]}}, "minimum_thermal_conductivity": {"method": "Cahill and Pohl's formula, for comparison, with the speeds of sound from Voigt's averages of VASP's r²SCAN+rVV10 elastic constants. For those a learned potential proposed how the ions follow a strain.", "known_error": "For about 75 oxides and nitrides, the value at 300 K was a median 1.0 times the measured one, and 0.7 to 1.6 for eight in ten. Such cells' Young's moduli average about a fifth under the measured ones, so the speeds are probably a tenth low.", "longitudinal_and_transverse_speeds_km_per_s": [4.85, 2.68], "at_300_k_w_per_m_k": 0.94, "at_high_temperature_w_per_m_k": 1.0}, "thermodynamics": {"method": "Our harmonic sums over the same r²SCAN+rVV10 modes of our DFT code, at constant volume.", "known_error": "They weren't checked against measurements. They leave out anharmonicity, expansion, the glass transition and the configurational entropy.", "heat_capacity_j_per_g_k": {"100 K": 0.135, "150 K": 0.203, "200 K": 0.26, "250 K": 0.305, "300 K": 0.341, "400 K": 0.391, "500 K": 0.422, "600 K": 0.442}, "vibrational_entropy_at_300_k_j_per_k_and_mole_of_atoms": 17.4, "zero_point_energy_mev_per_atom": 83.8}, "vibrations": {"method": "Our sums over the same harmonic r²SCAN+rVV10 modes and Allen–Feldman diffusivities of our DFT code, with the cells pooled. A participation ratio is 1 where all atoms share a mode's energy equally.", "known_error": "They weren't checked against measurements. In four cells of various glasses, VASP's wavenumbers agreed within about 5 cm⁻¹ (root mean square). So small a cell describes the lowest band poorly, and overstates a localised mode's participation ratio.", "columns": ["per cent of the modes", "their mean diffusivity in mm²/s", "per cent of the conductivity at 300 K", "their mean participation ratio at Γ", "per cent of the infrared intensity at Γ, by the Born charges of every cell"], "by_wavenumber_per_cm": {"0 to 100": [8.3, 0.539, 21.9, 0.19, 0.6], "100 to 200": [15.6, 0.326, 24.0, 0.27, 3.2], "200 to 300": [13.5, 0.268, 15.8, 0.36, 8.3], "300 to 400": [12.8, 0.261, 13.1, 0.35, 11.3], "400 to 500": [12.1, 0.256, 10.5, 0.33, 13.7], "500 to 600": [10.2, 0.239, 7.0, 0.3, 12.1], "600 to 700": [6.5, 0.227, 3.5, 0.22, 7.3], "700 to 800": [4.8, 0.143, 1.3, 0.15, 6.4], "800 to 900": [5.4, 0.144, 1.1, 0.14, 12.2], "900 to 1000": [5.4, 0.181, 1.1, 0.14, 12.1], "1000 to 1100": [4.1, 0.194, 0.7, 0.09, 9.7], "1100 to 1200": [1.2, 0.128, 0.1, 0.04, 2.6], "1200 to 1300": [0.1, 0.021, 0.0, 0.02, 0.3]}}, "dielectric_response": {"method": "Perturbation theory in r²SCAN+rVV10 by our DFT code, on a shifted 2×2×2 mesh, with the ions' part from the harmonic modes at Γ. One soft mode can dominate that part in a cell, so these are medians over every cell.", "known_error": "These weren't themselves checked against measurements. In 356 oxide cells both constants were a median 2% above those of a method in VASP, whose static constant erred by about 25% against measured oxides. That one was 1.6 to 1.8 times too high for five of nine films with much La or Zr, and only 0.4 to 0.6 of the four highest measured constants, those of Nb₂O₅, SrTa₂O₆, LaLuO₃ and a bismuth borate.", "electronic_dielectric_constant": 3.69, "static_dielectric_constant": 12.8, "mean_born_charges_e": {"Hf": 4.72, "N": -2.5, "O": -2.18, "Si": 3.47}}, "run_times": ["r²SCAN+rVV10 relaxation, perturbation theory with a field and Allen–Feldman sums in our DFT code, 6 runs (101 atoms): 632 to 739 s each on 16 vCPUs (AMD EPYC)."]}